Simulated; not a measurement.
{"film": "amorphous In–Ga–Zn oxide (In:Ga:Zn = 4:2:3)", "defect": "an oxygen vacancy", "method": "Plane-wave PAW DFT in VASP 6.6.1, with the potentials In_d, Ga_d_GW, Zn, O and H, at 450 eV, in a periodic amorphous cell of about 72 metal atoms, made self-consistent at the one k-point (¼, ¼, ¼). Each run begins with a rough one in PBEsol, which in a charged cell gives a BRMIX warning, as it starts from neutral atoms. Every run is a single point at a structure that r²SCAN relaxed in our DFT code, in a cell that a learned potential had quenched. A defect's structure is a minimum from a search about one site. It needn't be the lowest there, nor its charge the stable one. The cell has one defect for about 100 O, and a uniform background cancels any charge. Its O are matched to the perfect film's by the least movement, which also names any vacant site, and a distance from the defect is from the nearest of that site and its H. The O K edge is the absorption of X-rays by one O's 1s electron, in the dipole approximation, as the mean of three polarisations. The cell is made self-consistent, without spin, with a whole 1s electron or half of one taken from that O and from the cell, in the meta-GGA r²SCAN or LAK. With that density held, the empty levels are found at four special k-points. A line's energy is its level, plus the cost in total energy of the whole hole in the same functional, plus one constant for each method, which puts crystalline ZnO's highest peak at 537.6 eV, the median of seven published spectra, which span 1.1 eV. Lines are Gaussians, 1 eV wide at half height, and there are no vibrations or excitations of a second electron. Everything is for 528 to 548 eV. The edge is where the cross-section first reaches 0.25 Mb, the mean energy is weighted by it, and a peak is a maximum that stands out by 3% of the highest. An initial-state shift is the depth of r²SCAN's 1s level with no hole, less the mean in the perfect cell. For that, the levels of the half of the atoms that lie furthest from the defect are aligned with the perfect cell's. The O is the hydroxyl's, or at a vacancy the one within 4 Å whose level the vacancy changes most, up or down. It's compared with the O at the same site of the perfect film. A film's spectrum would be the mean over all its O. In, Ga and Zn count as bonded to O within 2.65, 2.35 and 2.5 Å, and to H within 2.45, 2.2 and 2.25, and H to O within 1.3.", "film's_making": "The film is modelled by 6 cubic, periodic and stoichiometric cells of 168 atoms, with no surface and no hydrogen of their own. A learned potential cooled each from a melt, at 10 K/ps from 1,900 to 700 K, at no pressure. 2 more of this film's cells were dropped for beginning to crystallise. r²SCAN relaxed the cells to zero pressure, though a cube keeps a shear stress of about 1 GPa, and aged them: it put a vacancy (neutral, and +2) or a proton at each O, or a hydride beside each metal atom, relaxed, undid that and relaxed again, and kept any form that was over 0.04 eV lower with no O–O or metal–metal bond. A wider search can still find lower ones. A sputtered or ALD film isn't made so, and its structure may differ.", "known_errors": "At three sites in r²SCAN with a whole hole, a 3×3×3 mesh in place of the four k-points changed the cross-section by 1% on average, and moved the edge and peaks by at most 0.1 eV, though a faint peak can come or go. No larger cell was tried, and no second code has repeated a spectrum.", "lab_check": "Six measured peaks of crystalline β-Ga₂O₃, In₂O₃ and Mg(OH)₂ were compared with our nearest ones. On the scale that we had fixed beforehand, from the highest peaks of ZnO and MgO, r²SCAN's with a whole hole were 1.0 eV off on average, or 30% of the peaks' spacing, which misses our bar of 15%. That matched different peaks of MgO, so after seeing the spectra we set the scale here on ZnO alone. On it the miss is 0.5 eV (15%) with a whole hole in either functional, which is no fresh test. Half a hole does as well on the oxides, but gives no separate first peak in the hydroxide. The heights weren't checked, and we found no measured spectrum of a film like these or of a defect.", "series": "O K edges: oxygen vacancies in amorphous In–Ga–Zn oxide (In:Ga:Zn = 4:2:3)", "cell": {"name": "cell 4, site 132", "atoms_with_no_defect": "In32 Ga16 Zn24 O96", "side_Å": 12.96, "film's_density_g/cm³": 6.04}, "charge": "0", "metals_about_the_vacant_site_in_the_perfect_film": "In3Zn", "atoms_within_4_Å_of_the_defect_or_described_below,_by_their_numbers_in_this_cell,_xyz_in_Å": "the vacant site: 0.00 0.00 0.00; In 24: -1.46 -0.92 0.18; In 6: 1.57 -1.32 -0.28; Zn 53: -0.02 1.09 -2.14; O 100: 2.25 0.32 0.95; O 92: -1.86 0.29 -1.70; O 121: -2.29 0.95 0.88; In 0: -0.67 1.70 1.99; O 86: 0.44 2.84 0.68; Zn 63: 2.26 2.12 0.21; O 152: 0.47 -0.54 -3.03; O 145: -1.51 -1.68 2.19; O 118: 1.97 1.87 -1.80; O 146: -1.85 -2.56 -1.18; O 114: 0.36 0.43 3.34; O 91: 1.21 -3.15 -1.29; In 31: 2.24 -0.69 2.82; In 21: -3.02 1.98 -1.08; O 83: 2.50 -2.51 1.32; In 8: -1.71 -1.34 -3.12; O 144: 3.32 -1.03 -1.55; O 109: -0.45 3.00 -2.47", "about_this_form": ["In r²SCAN this form's highest filled level lies over the conduction edge or within 0.3 eV of it, so in a larger cell the band may take its electrons."], "O": "atom 92", "is": "the most changed O within 4 Å", "neighbours_(and_how_many_O_each_metal_has)": "Zn at 2.05 Å (4 O), In at 2.14 Å (5 O), In at 2.17 Å (6 O), In at 2.27 Å (5 O)", "from_the_defect_Å": 2.54, "in_the_perfect_film": "In at 2.12 Å (6 O), In at 2.14 Å (5 O), In at 2.20 Å (6 O), Zn at 2.26 Å (5 O)", "moved_from_there_Å": 0.36, "initial-state_shift_in_r²SCAN_eV": -0.01, "of_which_the_change_from_the_perfect_film_eV": 0.38, "absorption_in_the_perfect_film": {"cross-section_in_Mb_at_every_0.5_eV_from_528_eV": {"r²SCAN, whole hole": "0.00 0.00 0.00 0.00 0.01 0.03 0.10 0.24 0.45 0.67 0.90 1.01 0.98 0.89 0.74 0.62 0.60 0.62 0.59 0.62 0.72 0.77 0.78 0.69 0.56 0.51 0.51 0.50 0.45 0.41 0.37 0.31 0.29 0.28 0.28 0.29 0.28 0.28 0.30 0.31 0.32", "r²SCAN, half a hole": "0.00 0.00 0.00 0.01 0.03 0.08 0.16 0.29 0.43 0.63 0.86 1.01 1.09 1.05 0.87 0.73 0.72 0.67 0.67 0.78 0.88 0.98 0.97 0.83 0.71 0.69 0.70 0.65 0.59 0.53 0.43 0.38 0.35 0.34 0.34 0.33 0.32 0.33 0.34 0.35 0.36", "LAK, whole hole": "0.00 0.00 0.00 0.00 0.01 0.04 0.11 0.25 0.46 0.68 0.90 0.97 0.93 0.88 0.76 0.63 0.59 0.60 0.56 0.60 0.67 0.71 0.73 0.65 0.54 0.49 0.49 0.49 0.45 0.42 0.38 0.32 0.29 0.27 0.28 0.29 0.28 0.27 0.28 0.30 0.31"}, "peaks_in_eV_(and_Mb)": {"r²SCAN, whole hole": "533.5 (1.01), 538.8 (0.79)", "r²SCAN, half a hole": "534.1 (1.09), 538.7 (1.00)", "LAK, whole hole": "533.4 (0.97), 538.9 (0.73)"}, "edge_eV": {"r²SCAN, whole hole": 531.52, "r²SCAN, half a hole": 531.34, "LAK, whole hole": 531.49}, "mean_energy_eV": {"r²SCAN, whole hole": 538.16, "r²SCAN, half a hole": 538.34, "LAK, whole hole": 538.14}}, "absorption_with_the_defect": {"cross-section_in_Mb_at_every_0.5_eV_from_528_eV": {"r²SCAN, whole hole": "0.00 0.00 0.00 0.00 0.02 0.07 0.16 0.30 0.48 0.73 0.99 1.05 0.87 0.73 0.74 0.66 0.57 0.54 0.53 0.54 0.56 0.58 0.61 0.58 0.54 0.52 0.51 0.56 0.59 0.54 0.47 0.40 0.37 0.36 0.32 0.29 0.28 0.28 0.31 0.34 0.35", "r²SCAN, half a hole": "0.00 0.00 0.00 0.03 0.08 0.14 0.24 0.36 0.52 0.75 1.02 1.09 1.00 0.97 0.88 0.75 0.67 0.63 0.64 0.67 0.69 0.74 0.72 0.68 0.64 0.60 0.64 0.73 0.73 0.66 0.54 0.48 0.45 0.41 0.36 0.34 0.33 0.34 0.36 0.37 0.40", "LAK, whole hole": "0.00 0.00 0.00 0.00 0.03 0.09 0.19 0.32 0.50 0.74 0.99 1.02 0.82 0.72 0.75 0.65 0.55 0.52 0.50 0.51 0.52 0.53 0.56 0.54 0.52 0.50 0.50 0.55 0.58 0.54 0.48 0.41 0.37 0.35 0.32 0.29 0.28 0.28 0.31 0.33 0.35"}, "peaks_in_eV_(and_Mb)": {"r²SCAN, whole hole": "533.3 (1.06), 539.0 (0.61), 541.9 (0.59)", "r²SCAN, half a hole": "533.4 (1.10), 538.6 (0.74), 541.8 (0.74)", "LAK, whole hole": "533.3 (1.05), 539.1 (0.56), 541.9 (0.58)"}, "edge_eV": {"r²SCAN, whole hole": 531.33, "r²SCAN, half a hole": 531.05, "LAK, whole hole": 531.25}, "mean_energy_eV": {"r²SCAN, whole hole": 538.3, "r²SCAN, half a hole": 538.33, "LAK, whole hole": 538.27}}, "change_from_the_perfect_film_eV": {"edge": {"r²SCAN, whole hole": -0.19, "r²SCAN, half a hole": -0.29, "LAK, whole hole": -0.24}, "mean energy": {"r²SCAN, whole hole": 0.15, "r²SCAN, half a hole": -0.01, "LAK, whole hole": 0.13}}, "run_times": ["r²SCAN ground state, with core levels and field gradients, in VASP, 2 runs (167 to 168 atoms): 431 to 458 s each on 16 vCPUs (AMD EPYC, Intel Xeon).", "r²SCAN single point with a core hole, and its absorption at that density, in VASP, 2 runs (167 to 168 atoms): 1,417 to 2,450 s each on 16 vCPUs (AMD EPYC).", "r²SCAN single point with half a core hole, and its absorption at that density, in VASP, 2 runs (167 to 168 atoms): 1,924 to 2,813 s each on 16 vCPUs (Intel Xeon).", "LAK single point with a core hole, and its absorption at that density, in VASP, 2 runs (167 to 168 atoms): 1,754 to 2,603 s each on 16 vCPUs (AMD EPYC, Intel Xeon).", "LAK ground state, with core levels and field gradients, in VASP, 2 runs (167 to 168 atoms): 510 to 679 s each on 16 vCPUs (AMD EPYC, Intel Xeon)."]}